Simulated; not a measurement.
{"series": "A molecule breaks one of a surface atom's bonds (the etchant: HF; the surface: Si(110), with one H on each top Si atom; the site: 1; the bond: to *Si (a back bond); the atom's end groups: F₂; the atom's bonds to the solid: 2; the earlier steps: 1 × HF)", "what_changes": "the proton's relay", "about": "These values are gathered from the members' own records, and the series may have further members that aren't given here. A pair of members is compared in the methods that have both. The methods disagree on it if two put it in opposite orders, each by more than any stated margin, and it's otherwise too close to tell if one is within that margin. Signs are counted likewise. A percentage is null where the mean size is within the margin. Agreement between methods doesn't show that they're right.", "quantities": [{"quantity": "the barrier from the lowest earlier minimum on the surface to the saddle, in eV", "methods_and_checks": ["Plane-wave PAW DFT on slabs in VASP 6.6.1, with no zero-point terms. A learned potential proposed the structures, r²SCAN+rVV10 converged them, and any other method is a single point on those. Where 17 saddles from the same search were set against experiments, mostly for small molecules on silicon and metals, r²SCAN+rVV10's energy from the gas was off by 0.38 eV on average (70% of their mean size), and too low in 16. Against seven measured activation energies of eliminations from silanes, halodisilanes and germanes in the gas, r²SCAN+rVV10 with zero-point terms was off by 0.18 eV on average (8%), and missed our mark on the changes between like reactions (0.28 eV off, or about 100% of their mean size). On those molecules ωB97M-V (7%) and CCSD(T) (5%) met our marks. The highest step of one atom's removal didn't predict the measured activation energies of eight whole etches of Si and SiO₂, and missed our mark. Three of those, all by halogens or their atoms, had a stage for which no path to a stable product was found, and the other five were off by 0.8 eV on average (about 80%). These checks, and any counts of repeated searches, are from calculations in our DFT code, another code. The quickest 26 of 28 steps that were searched afresh in both codes had the same sort of outcome, though in one a search found only a part of the path. Their r²SCAN+rVV10 barriers and other energies differed by a mean 0.018 eV (under 2%), and by at most 0.05 eV but for two reaction energies (0.13 and 0.28 eV), whose searches probably found different products. The other 2 weren't compared. RPBE has no dispersion term, so can put a state that dispersion binds, as it does a large adsorbed molecule, far too high. The methods' agreement is therefore also counted without it. A value “on a cluster” is a hybrid's on the slab, corrected to the named method on a cluster that is cut from it, and so isn't independent of that hybrid's."], "members": [{"member": "HF", "note": "Its own record lists a doubt. On its path the second molecule reacts by itself, and relays no proton, and the first only takes its place afterwards. Earlier steps pressed their atoms into a tight place, and the value includes the relief of any strain there.", "r²SCAN+rVV10": 1.34, "HSE06-D3(BJ)": 1.53, "rev-vdW-DF2": 1.36, "RPBE": 1.53, "ωB97M-V on a cluster": 1.55}, {"member": "H₂O", "note": "Earlier steps pressed their atoms into a tight place, and the value includes the relief of any strain there.", "r²SCAN+rVV10": 0.76, "HSE06-D3(BJ)": 0.87, "rev-vdW-DF2": 0.78, "RPBE": 1.09, "ωB97M-V on a cluster": 0.77}, {"member": "NH₃", "note": "Earlier steps pressed their atoms into a tight place, and the value includes the relief of any strain there.", "r²SCAN+rVV10": 0.25, "HSE06-D3(BJ)": 0.2, "rev-vdW-DF2": 0.2, "RPBE": 0.24, "ωB97M-V on a cluster": 0.22}, {"member": "none", "note": "Its own record lists a doubt. Earlier steps pressed their atoms into a tight place, and the value includes the relief of any strain there.", "r²SCAN+rVV10": 1.23, "CCSD(T) on a cluster": 1.56, "HSE06-D3(BJ)": 1.38, "rev-vdW-DF2": 1.23, "RPBE": 1.38, "ωB97M-V on a cluster": 1.43}], "agreement": {"margin": 0.03, "all methods but RPBE and ωB97M-V on a cluster and CCSD(T) on a cluster": {"on_each_member's_sign": {"agree": 4, "disagree": 0}, "on_each_pair's_order": {"agree": 6, "disagree": 0}}, "all methods": {"on_each_member's_sign": {"agree": 4, "disagree": 0}, "on_each_pair's_order": {"agree": 6, "disagree": 0}}, "HSE06-D3(BJ) against r²SCAN+rVV10": {"on_each_member's_sign": {"agree": 4, "disagree": 0}, "on_each_pair's_order": {"agree": 6, "disagree": 0}, "mean_difference": 0.1, "mean_absolute_difference_as_percent_of_the_mean_size": 14.0, "mean_absolute_difference_in_changes_between_members_as_percent_of_their_mean_size": 20.3}, "rev-vdW-DF2 against r²SCAN+rVV10": {"on_each_member's_sign": {"agree": 4, "disagree": 0}, "on_each_pair's_order": {"agree": 6, "disagree": 0}, "mean_difference": -0.0025, "mean_absolute_difference_as_percent_of_the_mean_size": 2.5, "mean_absolute_difference_in_changes_between_members_as_percent_of_their_mean_size": 6.1}, "RPBE against r²SCAN+rVV10": {"on_each_member's_sign": {"agree": 4, "disagree": 0}, "on_each_pair's_order": {"agree": 6, "disagree": 0}, "mean_difference": 0.165, "mean_absolute_difference_as_percent_of_the_mean_size": 19.0, "mean_absolute_difference_in_changes_between_members_as_percent_of_their_mean_size": 28.3}, "ωB97M-V on a cluster against r²SCAN+rVV10": {"on_each_member's_sign": {"agree": 4, "disagree": 0}, "on_each_pair's_order": {"agree": 6, "disagree": 0}, "mean_difference": 0.0975, "mean_absolute_difference_as_percent_of_the_mean_size": 12.6, "mean_absolute_difference_in_changes_between_members_as_percent_of_their_mean_size": 24.3}}}, {"quantity": "the largest rise on the whole way from the reactants to the products, any desorption included, in eV", "methods_and_checks": ["Plane-wave PAW DFT on slabs in VASP 6.6.1, with no zero-point terms. A learned potential proposed the structures, r²SCAN+rVV10 converged them, and any other method is a single point on those. Where 17 saddles from the same search were set against experiments, mostly for small molecules on silicon and metals, r²SCAN+rVV10's energy from the gas was off by 0.38 eV on average (70% of their mean size), and too low in 16. Against seven measured activation energies of eliminations from silanes, halodisilanes and germanes in the gas, r²SCAN+rVV10 with zero-point terms was off by 0.18 eV on average (8%), and missed our mark on the changes between like reactions (0.28 eV off, or about 100% of their mean size). On those molecules ωB97M-V (7%) and CCSD(T) (5%) met our marks. The highest step of one atom's removal didn't predict the measured activation energies of eight whole etches of Si and SiO₂, and missed our mark. Three of those, all by halogens or their atoms, had a stage for which no path to a stable product was found, and the other five were off by 0.8 eV on average (about 80%). These checks, and any counts of repeated searches, are from calculations in our DFT code, another code. The quickest 26 of 28 steps that were searched afresh in both codes had the same sort of outcome, though in one a search found only a part of the path. Their r²SCAN+rVV10 barriers and other energies differed by a mean 0.018 eV (under 2%), and by at most 0.05 eV but for two reaction energies (0.13 and 0.28 eV), whose searches probably found different products. The other 2 weren't compared. RPBE has no dispersion term, so can put a state that dispersion binds, as it does a large adsorbed molecule, far too high. The methods' agreement is therefore also counted without it. A value “on a cluster” is a hybrid's on the slab, corrected to the named method on a cluster that is cut from it, and so isn't independent of that hybrid's."], "members": [{"member": "HF", "note": "Its own record lists a doubt. On its path the second molecule reacts by itself, and relays no proton, and the first only takes its place afterwards. Earlier steps pressed their atoms into a tight place, and the value includes the relief of any strain there.", "r²SCAN+rVV10": 1.34, "HSE06-D3(BJ)": 1.53, "rev-vdW-DF2": 1.36, "RPBE": 1.53, "ωB97M-V on a cluster": 1.55}, {"member": "H₂O", "note": "Earlier steps pressed their atoms into a tight place, and the value includes the relief of any strain there.", "r²SCAN+rVV10": 0.76, "HSE06-D3(BJ)": 0.87, "rev-vdW-DF2": 0.78, "RPBE": 1.09, "ωB97M-V on a cluster": 0.77}, {"member": "NH₃", "note": "Earlier steps pressed their atoms into a tight place, and the value includes the relief of any strain there. It includes the relay's own desorption.", "r²SCAN+rVV10": 0.3, "HSE06-D3(BJ)": 0.27, "rev-vdW-DF2": 0.25, "RPBE": 0.28, "ωB97M-V on a cluster": 0.24}, {"member": "none", "note": "Its own record lists a doubt. Earlier steps pressed their atoms into a tight place, and the value includes the relief of any strain there.", "r²SCAN+rVV10": 1.23, "CCSD(T) on a cluster": 1.56, "HSE06-D3(BJ)": 1.38, "rev-vdW-DF2": 1.23, "RPBE": 1.38, "ωB97M-V on a cluster": 1.43}], "agreement": {"margin": 0.03, "all methods but RPBE and ωB97M-V on a cluster and CCSD(T) on a cluster": {"on_each_member's_sign": {"agree": 4, "disagree": 0}, "on_each_pair's_order": {"agree": 6, "disagree": 0}}, "all methods": {"on_each_member's_sign": {"agree": 4, "disagree": 0}, "on_each_pair's_order": {"agree": 6, "disagree": 0}}, "HSE06-D3(BJ) against r²SCAN+rVV10": {"on_each_member's_sign": {"agree": 4, "disagree": 0}, "on_each_pair's_order": {"agree": 6, "disagree": 0}, "mean_difference": 0.105, "mean_absolute_difference_as_percent_of_the_mean_size": 13.2, "mean_absolute_difference_in_changes_between_members_as_percent_of_their_mean_size": 19.5}, "rev-vdW-DF2 against r²SCAN+rVV10": {"on_each_member's_sign": {"agree": 4, "disagree": 0}, "on_each_pair's_order": {"agree": 6, "disagree": 0}, "mean_difference": -0.0025, "mean_absolute_difference_as_percent_of_the_mean_size": 2.5, "mean_absolute_difference_in_changes_between_members_as_percent_of_their_mean_size": 6.4}, "RPBE against r²SCAN+rVV10": {"on_each_member's_sign": {"agree": 4, "disagree": 0}, "on_each_pair's_order": {"agree": 6, "disagree": 0}, "mean_difference": 0.162, "mean_absolute_difference_as_percent_of_the_mean_size": 19.0, "mean_absolute_difference_in_changes_between_members_as_percent_of_their_mean_size": 30.4}, "ωB97M-V on a cluster against r²SCAN+rVV10": {"on_each_member's_sign": {"agree": 4, "disagree": 0}, "on_each_pair's_order": {"agree": 6, "disagree": 0}, "mean_difference": 0.09, "mean_absolute_difference_as_percent_of_the_mean_size": 13.2, "mean_absolute_difference_in_changes_between_members_as_percent_of_their_mean_size": 27.9}}}, {"quantity": "the saddle's energy from the gas, in eV", "methods_and_checks": ["Plane-wave PAW DFT on slabs in VASP 6.6.1, with no zero-point terms. A learned potential proposed the structures, r²SCAN+rVV10 converged them, and any other method is a single point on those. Where 17 saddles from the same search were set against experiments, mostly for small molecules on silicon and metals, r²SCAN+rVV10's energy from the gas was off by 0.38 eV on average (70% of their mean size), and too low in 16. Against seven measured activation energies of eliminations from silanes, halodisilanes and germanes in the gas, r²SCAN+rVV10 with zero-point terms was off by 0.18 eV on average (8%), and missed our mark on the changes between like reactions (0.28 eV off, or about 100% of their mean size). On those molecules ωB97M-V (7%) and CCSD(T) (5%) met our marks. The highest step of one atom's removal didn't predict the measured activation energies of eight whole etches of Si and SiO₂, and missed our mark. Three of those, all by halogens or their atoms, had a stage for which no path to a stable product was found, and the other five were off by 0.8 eV on average (about 80%). These checks, and any counts of repeated searches, are from calculations in our DFT code, another code. The quickest 26 of 28 steps that were searched afresh in both codes had the same sort of outcome, though in one a search found only a part of the path. Their r²SCAN+rVV10 barriers and other energies differed by a mean 0.018 eV (under 2%), and by at most 0.05 eV but for two reaction energies (0.13 and 0.28 eV), whose searches probably found different products. The other 2 weren't compared. RPBE has no dispersion term, so can put a state that dispersion binds, as it does a large adsorbed molecule, far too high. The methods' agreement is therefore also counted without it. A value “on a cluster” is a hybrid's on the slab, corrected to the named method on a cluster that is cut from it, and so isn't independent of that hybrid's."], "members": [{"member": "HF", "note": "Its own record lists a doubt. On its path the second molecule reacts by itself, and relays no proton, and the first only takes its place afterwards. Earlier steps pressed their atoms into a tight place, and the value includes the relief of any strain there.", "r²SCAN+rVV10": 0.59, "HSE06-D3(BJ)": 0.87, "rev-vdW-DF2": 0.67, "RPBE": 1.23, "ωB97M-V on a cluster": 0.93}, {"member": "H₂O", "note": "Earlier steps pressed their atoms into a tight place, and the value includes the relief of any strain there.", "r²SCAN+rVV10": -0.15, "HSE06-D3(BJ)": 0.06, "rev-vdW-DF2": -0.05, "RPBE": 0.7, "ωB97M-V on a cluster": 0.01}, {"member": "NH₃", "note": "Earlier steps pressed their atoms into a tight place, and the value includes the relief of any strain there.", "r²SCAN+rVV10": -0.95, "HSE06-D3(BJ)": -0.74, "rev-vdW-DF2": -0.86, "RPBE": -0.24, "ωB97M-V on a cluster": -0.74}, {"member": "none", "note": "Its own record lists a doubt. Earlier steps pressed their atoms into a tight place, and the value includes the relief of any strain there.", "r²SCAN+rVV10": 0.93, "CCSD(T) on a cluster": 1.33, "HSE06-D3(BJ)": 1.13, "rev-vdW-DF2": 0.97, "RPBE": 1.31, "ωB97M-V on a cluster": 1.19}], "agreement": {"margin": 0.03, "all methods but RPBE and ωB97M-V on a cluster and CCSD(T) on a cluster": {"on_each_member's_sign": {"agree": 3, "disagree": 1}, "on_each_pair's_order": {"agree": 6, "disagree": 0}}, "all methods": {"on_each_member's_sign": {"agree": 3, "disagree": 1}, "on_each_pair's_order": {"agree": 6, "disagree": 0}}, "HSE06-D3(BJ) against r²SCAN+rVV10": {"on_each_member's_sign": {"agree": 3, "disagree": 1}, "on_each_pair's_order": {"agree": 6, "disagree": 0}, "mean_difference": 0.225, "mean_absolute_difference_as_percent_of_the_mean_size": 34.4, "mean_absolute_difference_in_changes_between_members_as_percent_of_their_mean_size": 3.8}, "rev-vdW-DF2 against r²SCAN+rVV10": {"on_each_member's_sign": {"agree": 4, "disagree": 0}, "on_each_pair's_order": {"agree": 6, "disagree": 0}, "mean_difference": 0.0775, "mean_absolute_difference_as_percent_of_the_mean_size": 11.8, "mean_absolute_difference_in_changes_between_members_as_percent_of_their_mean_size": 3.0}, "RPBE against r²SCAN+rVV10": {"on_each_member's_sign": {"agree": 3, "disagree": 1}, "on_each_pair's_order": {"agree": 6, "disagree": 0}, "mean_difference": 0.645, "mean_absolute_difference_as_percent_of_the_mean_size": 98.5, "mean_absolute_difference_in_changes_between_members_as_percent_of_their_mean_size": 23.2}, "ωB97M-V on a cluster against r²SCAN+rVV10": {"on_each_member's_sign": {"agree": 3, "disagree": 0, "too_close_to_tell": 1}, "on_each_pair's_order": {"agree": 6, "disagree": 0}, "mean_difference": 0.242, "mean_absolute_difference_as_percent_of_the_mean_size": 37.0, "mean_absolute_difference_in_changes_between_members_as_percent_of_their_mean_size": 9.2}}}, {"quantity": "the adsorption energy, in eV", "methods_and_checks": ["Plane-wave PAW DFT on slabs in VASP 6.6.1, with no zero-point terms. A learned potential proposed the structures, r²SCAN+rVV10 converged them, and any other method is a single point on those. Where 17 saddles from the same search were set against experiments, mostly for small molecules on silicon and metals, r²SCAN+rVV10's energy from the gas was off by 0.38 eV on average (70% of their mean size), and too low in 16. Against seven measured activation energies of eliminations from silanes, halodisilanes and germanes in the gas, r²SCAN+rVV10 with zero-point terms was off by 0.18 eV on average (8%), and missed our mark on the changes between like reactions (0.28 eV off, or about 100% of their mean size). On those molecules ωB97M-V (7%) and CCSD(T) (5%) met our marks. The highest step of one atom's removal didn't predict the measured activation energies of eight whole etches of Si and SiO₂, and missed our mark. Three of those, all by halogens or their atoms, had a stage for which no path to a stable product was found, and the other five were off by 0.8 eV on average (about 80%). These checks, and any counts of repeated searches, are from calculations in our DFT code, another code. The quickest 26 of 28 steps that were searched afresh in both codes had the same sort of outcome, though in one a search found only a part of the path. Their r²SCAN+rVV10 barriers and other energies differed by a mean 0.018 eV (under 2%), and by at most 0.05 eV but for two reaction energies (0.13 and 0.28 eV), whose searches probably found different products. The other 2 weren't compared. RPBE has no dispersion term, so can put a state that dispersion binds, as it does a large adsorbed molecule, far too high. The methods' agreement is therefore also counted without it. A value “on a cluster” is a hybrid's on the slab, corrected to the named method on a cluster that is cut from it, and so isn't independent of that hybrid's."], "members": [{"member": "HF", "note": "Its own record lists a doubt. On its path the second molecule reacts by itself, and relays no proton, and the first only takes its place afterwards. Earlier steps pressed their atoms into a tight place, and the value includes the relief of any strain there.", "r²SCAN+rVV10": -0.75, "HSE06-D3(BJ)": -0.66, "rev-vdW-DF2": -0.68, "RPBE": -0.31, "ωB97M-V on a cluster": -0.63}, {"member": "H₂O", "note": "Earlier steps pressed their atoms into a tight place, and the value includes the relief of any strain there.", "r²SCAN+rVV10": -0.9, "HSE06-D3(BJ)": -0.81, "rev-vdW-DF2": -0.84, "RPBE": -0.39, "ωB97M-V on a cluster": -0.76}, {"member": "NH₃", "note": "Earlier steps pressed their atoms into a tight place, and the value includes the relief of any strain there.", "r²SCAN+rVV10": -1.02, "HSE06-D3(BJ)": -0.9, "rev-vdW-DF2": -0.96, "RPBE": -0.48, "ωB97M-V on a cluster": -0.89}, {"member": "none", "note": "Its own record lists a doubt. Earlier steps pressed their atoms into a tight place, and the value includes the relief of any strain there.", "r²SCAN+rVV10": -0.3, "CCSD(T) on a cluster": -0.23, "HSE06-D3(BJ)": -0.25, "rev-vdW-DF2": -0.26, "RPBE": -0.07, "ωB97M-V on a cluster": -0.24}], "agreement": {"margin": 0.03, "all methods but RPBE and ωB97M-V on a cluster and CCSD(T) on a cluster": {"on_each_member's_sign": {"agree": 4, "disagree": 0}, "on_each_pair's_order": {"agree": 6, "disagree": 0}}, "all methods": {"on_each_member's_sign": {"agree": 4, "disagree": 0}, "on_each_pair's_order": {"agree": 6, "disagree": 0}}, "HSE06-D3(BJ) against r²SCAN+rVV10": {"on_each_member's_sign": {"agree": 4, "disagree": 0}, "on_each_pair's_order": {"agree": 6, "disagree": 0}, "mean_difference": 0.0875, "mean_absolute_difference_as_percent_of_the_mean_size": 11.8, "mean_absolute_difference_in_changes_between_members_as_percent_of_their_mean_size": 9.1}, "rev-vdW-DF2 against r²SCAN+rVV10": {"on_each_member's_sign": {"agree": 4, "disagree": 0}, "on_each_pair's_order": {"agree": 6, "disagree": 0}, "mean_difference": 0.0575, "mean_absolute_difference_as_percent_of_the_mean_size": 7.7, "mean_absolute_difference_in_changes_between_members_as_percent_of_their_mean_size": 3.9}, "RPBE against r²SCAN+rVV10": {"on_each_member's_sign": {"agree": 4, "disagree": 0}, "on_each_pair's_order": {"agree": 6, "disagree": 0}, "mean_difference": 0.43, "mean_absolute_difference_as_percent_of_the_mean_size": 57.9, "mean_absolute_difference_in_changes_between_members_as_percent_of_their_mean_size": 43.3}, "ωB97M-V on a cluster against r²SCAN+rVV10": {"on_each_member's_sign": {"agree": 4, "disagree": 0}, "on_each_pair's_order": {"agree": 6, "disagree": 0}, "mean_difference": 0.113, "mean_absolute_difference_as_percent_of_the_mean_size": 15.2, "mean_absolute_difference_in_changes_between_members_as_percent_of_their_mean_size": 10.8}}}, {"quantity": "the reaction energy, in eV", "methods_and_checks": ["Plane-wave PAW DFT on slabs in VASP 6.6.1, with no zero-point terms. A learned potential proposed the structures, r²SCAN+rVV10 converged them, and any other method is a single point on those. Where 17 saddles from the same search were set against experiments, mostly for small molecules on silicon and metals, r²SCAN+rVV10's energy from the gas was off by 0.38 eV on average (70% of their mean size), and too low in 16. Against seven measured activation energies of eliminations from silanes, halodisilanes and germanes in the gas, r²SCAN+rVV10 with zero-point terms was off by 0.18 eV on average (8%), and missed our mark on the changes between like reactions (0.28 eV off, or about 100% of their mean size). On those molecules ωB97M-V (7%) and CCSD(T) (5%) met our marks. The highest step of one atom's removal didn't predict the measured activation energies of eight whole etches of Si and SiO₂, and missed our mark. Three of those, all by halogens or their atoms, had a stage for which no path to a stable product was found, and the other five were off by 0.8 eV on average (about 80%). These checks, and any counts of repeated searches, are from calculations in our DFT code, another code. The quickest 26 of 28 steps that were searched afresh in both codes had the same sort of outcome, though in one a search found only a part of the path. Their r²SCAN+rVV10 barriers and other energies differed by a mean 0.018 eV (under 2%), and by at most 0.05 eV but for two reaction energies (0.13 and 0.28 eV), whose searches probably found different products. The other 2 weren't compared. RPBE has no dispersion term, so can put a state that dispersion binds, as it does a large adsorbed molecule, far too high. The methods' agreement is therefore also counted without it. A value “on a cluster” is a hybrid's on the slab, corrected to the named method on a cluster that is cut from it, and so isn't independent of that hybrid's. A relay comes back unchanged, so it can't change this energy. Any differences here only show which forms of the surface and the product each case's search found."], "members": [{"member": "HF", "note": "Its own record lists a doubt. On its path the second molecule reacts by itself, and relays no proton, and the first only takes its place afterwards. Earlier steps pressed their atoms into a tight place, and the value includes the relief of any strain there.", "r²SCAN+rVV10": -1.98, "HSE06-D3(BJ)": -1.76, "rev-vdW-DF2": -1.81, "RPBE": -1.85, "ωB97M-V on a cluster": -2.03}, {"member": "H₂O", "note": "Earlier steps pressed their atoms into a tight place, and the value includes the relief of any strain there.", "r²SCAN+rVV10": -1.98, "HSE06-D3(BJ)": -1.75, "rev-vdW-DF2": -1.81, "RPBE": -1.86, "ωB97M-V on a cluster": -2.02}, {"member": "NH₃", "note": "Earlier steps pressed their atoms into a tight place, and the value includes the relief of any strain there.", "r²SCAN+rVV10": -1.99, "HSE06-D3(BJ)": -1.75, "rev-vdW-DF2": -1.81, "RPBE": -1.86, "ωB97M-V on a cluster": -2.02}, {"member": "none", "note": "Its own record lists a doubt. Earlier steps pressed their atoms into a tight place, and the value includes the relief of any strain there.", "r²SCAN+rVV10": -1.98, "CCSD(T) on a cluster": -2.03, "HSE06-D3(BJ)": -1.75, "rev-vdW-DF2": -1.81, "RPBE": -1.85, "ωB97M-V on a cluster": -2.03}], "agreement": {"margin": 0.03, "all methods but RPBE and ωB97M-V on a cluster and CCSD(T) on a cluster": {"on_each_member's_sign": {"agree": 4, "disagree": 0}, "on_each_pair's_order": {"agree": 0, "disagree": 0, "too_close_to_tell": 6}}, "all methods": {"on_each_member's_sign": {"agree": 4, "disagree": 0}, "on_each_pair's_order": {"agree": 0, "disagree": 0, "too_close_to_tell": 6}}, "HSE06-D3(BJ) against r²SCAN+rVV10": {"on_each_member's_sign": {"agree": 4, "disagree": 0}, "on_each_pair's_order": {"agree": 0, "disagree": 0, "too_close_to_tell": 6}, "mean_difference": 0.23, "mean_absolute_difference_as_percent_of_the_mean_size": 11.6, "mean_absolute_difference_in_changes_between_members_as_percent_of_their_mean_size": null}, "rev-vdW-DF2 against r²SCAN+rVV10": {"on_each_member's_sign": {"agree": 4, "disagree": 0}, "on_each_pair's_order": {"agree": 0, "disagree": 0, "too_close_to_tell": 6}, "mean_difference": 0.172, "mean_absolute_difference_as_percent_of_the_mean_size": 8.7, "mean_absolute_difference_in_changes_between_members_as_percent_of_their_mean_size": null}, "RPBE against r²SCAN+rVV10": {"on_each_member's_sign": {"agree": 4, "disagree": 0}, "on_each_pair's_order": {"agree": 0, "disagree": 0, "too_close_to_tell": 6}, "mean_difference": 0.127, "mean_absolute_difference_as_percent_of_the_mean_size": 6.4, "mean_absolute_difference_in_changes_between_members_as_percent_of_their_mean_size": null}, "ωB97M-V on a cluster against r²SCAN+rVV10": {"on_each_member's_sign": {"agree": 4, "disagree": 0}, "on_each_pair's_order": {"agree": 0, "disagree": 0, "too_close_to_tell": 6}, "mean_difference": -0.0425, "mean_absolute_difference_as_percent_of_the_mean_size": 2.1, "mean_absolute_difference_in_changes_between_members_as_percent_of_their_mean_size": null}}}]}